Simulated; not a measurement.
{"title": "A matched pair for the selective deposition of GeSn: SnCl₄, with no inhibitor, on bare Si and on Si₂N₂O", "precursor": "SnCl₄ [tin tetrachloride]", "series": ["Selective deposition: each precursor, with no inhibitor, on two surfaces. The first is bare Si(100), with buckled dimers (p(2×2)), and the second is amorphous Si₂N₂O with 1.7 NH₂, 3.4 OH and 3.4 NH per nm²", "Selective deposition: SnCl₄ [tin tetrachloride], with no inhibitor, on two surfaces. The first is bare Si(100), with buckled dimers (p(2×2)), and the second is each member in turn"], "method": "Plane-wave PAW DFT, on periodic slabs. Learned potentials quenched any glass and proposed the poses and paths, and r²SCAN+rVV10 refined the lowest, so it gives the structures, bond lengths and charges. The other functionals' energies are single points on those structures, with hybrids only where the slab has a gap. A lower pose or path may exist, and only a few sorts of first reaction were searched.", "known_errors": "Such calculations failed our test of whether they predict a measured selectivity. A kinetic rule, which we fixed beforehand, turned their energies into a call of growth on one surface, on the other, or with no selectivity. It was right for 22 of 50 published cases (44%), where always saying “no selectivity” is right for 25. Of the 25 selective cases it got 6 and had 3 backwards, and it called 9 of the other 25 selective. Where all the functionals agreed it was right for 19 of 38. On 24 further cases it got 11, as does that same guess. This tests the slabs, the energies and that rule together, and says nothing of any one energy's accuracy. The simpler comparisons of rates that are given here weren't tested themselves, and neither they nor the methods' agreement should be read as a forecast of whether or where a film grows. Each surface is one small, ideal patch, which is taken to stay as it is. A rate is that of the most reactive site that was found, however scarce, so a face with few such sites can seem as reactive as one with many. Steps, grain boundaries, dirt, later reactions, the precursor's decomposition in the gas and the growth of nuclei are left out, so a ratio of first steps' rates isn't a film's selectivity. This method's transition states missed our check against measurements: r²SCAN+rVV10 put 18 of 19, mostly of small molecules on silicon and metals, lower against the gas than experiments do, and was off by 0.38 eV on average (76% of their mean size, or 3.7 decades in a rate at 250 °C), and rev-vdW-DF2 by 0.30 eV (59%). A second check judged r²SCAN+rVV10's mean errors by pass marks that we fixed beforehand. Its measurements are mostly of small molecules, and its desorptions mostly of weakly bound ones, near 200 K. The 55 free-energy barriers to desorption from metals were 22% off, mostly too high, which passes, but is no better than guessing one value for all (rev-vdW-DF2 was 30% off, mostly too low, and misses). Without Au and Ag r²SCAN+rVV10's error is 32%, which would miss. The 31 on bare oxides and graphite were 18% off, which passes (rev-vdW-DF2 was 29% off, and misses). The 20 prefactors of desorption were 1.5 decades off, mostly too high, which only just passes, but is no better than guessing one value for all. The 16 free-energy barriers to a first reaction on metals were 26% off, mostly too low, which misses (rev-vdW-DF2 was 26% off, mostly too low, and misses). The 14 free-energy barriers to a layer's decomposition on metals were 51% off, mostly too high, which misses, and is no better than guessing one value for all (rev-vdW-DF2 was 50% off, and misses). The worst was four times too high, in a perfect layer that left its fragments no free site, and 3 more layers gave no value. The 10 chances that a precursor reacts at a collision were 4.2 decades off, too high in 8, which misses, and is no better than guessing one value for all (rev-vdW-DF2 was 4.0 decades off, too high in 8, and misses). About half of those references are our estimates from the dose that saturates a face, whereas the calculation is for its best site. The 12 chances that H₂ or CH₄ reacts at a collision with a metal were 1.6 decades off, too high in 12, which passes (rev-vdW-DF2 was 1.0 decades off, too high in 10, and passes). The 43 full layers' densities were 27% off, which misses. On metals the outcome was right for 42 of 43 molecules that react on heating, and 18 of 27 that leave whole, which misses. Another 5 of its slowest cases hadn't ended. No rate was checked for a precursor of Mo, Ru or Hf, on a native oxide, or for any precursor on a layer. The Si₂N₂O slab isn't in its lowest form. The values here count from the slab as it was prepared, unless they say otherwise.", "definitions": "Energies are electronic ones, in eV, with no zero-point term. A binding energy, a top and a reaction energy count from the surface and the molecule apart, and are negative where they lie lower. A reaction's top is its highest saddle, or what stands in for one, and its products may lie higher still. Its barrier is that top above the whole molecule's bound state, as it's given. No barrier was searched between that state and the gas or a path's start, so the desorption barrier is taken as the binding's size. A reaction's values are those of the site where its path was followed, and its product may lie lower at another. A table of the fastest reaction's rates takes each method's own fastest at each temperature. A star marks what is bound to the surface, and ·H a molecule or ligand that has taken up a hydrogen.", "rates": {"about": "Rates are by transition-state theory, from each named method's energies on r²SCAN+rVV10's structures, with a value for each temperature. The spread is the range of the methods' logarithms. rev-vdW-DF2 and optB88-vdW are close kin, so their agreement shows little. Gases are ideal, with their translation, rigid rotation, symmetry number and spin. Calculated vibrations are r²SCAN+rVV10's harmonic ones, of the whole molecule and of the surface's light atoms that it engages. A small imaginary one counts as real, and any under 50 cm⁻¹ is raised to that. Estimated vibrations come from a rule of ours, which turns a gas's rigid motions into soft vibrations and is fitted to calculated ones, so their prefactors are only typical ones. On 919 calculated states, most of them outside that fit, it misses the free energy's thermal part by 12% on average (about 13-fold in a rate at 280 °C), and by far more with bulky ligands, so it's shifted to match a like calculated state where there is one. Every site is taken to cover 0.2 nm², to match the calculated one, to ignore its neighbours and to trap each molecule that strikes it while it's empty. Desorption follows from that by detailed balance. “At once” marks a constant over kT/h, about 10¹³ s⁻¹, where this theory fails and no spread is given. A reaction's rate is how fast an unreacted site is converted for good, if that were its only reaction. A product can fall back until its by-product leaves, or until a further step uses it up, which is assumed to take a second. Only the time that a site spends unreacted is counted, so a rate can exceed that step's. A reaction with no barrier, whose product lies below the bound molecule, is taken straight from the gas, with no wait as that molecule, so its rate is an upper limit. The rate includes the wait for a molecule, so it can't exceed the collisions, and methods that all reach that limit may still differ on the barrier. Tunnelling, other conformers and a weakly bound molecule's free gliding are left out, so the spread isn't the whole error. These are single steps on an ideal face, and not rates of growth.", "celsius": [250, 400, 550], "pressures_Pa": {"precursor": 10}}, "surfaces": {"bare Si": {"is": "bare Si(100), with buckled dimers (p(2×2))", "note": "The p(2×2) buckling stands in for the real face's closely related c(4×2).", "slab's_band_edges_from_the_vacuum_eV": {"r²SCAN+rVV10": {"highest_filled": -5.35, "lowest_empty": -4.9}, "HSE06-D3(BJ)": {"highest_filled": -5.51, "lowest_empty": -4.7}}}, "Si₂N₂O": {"is": "amorphous Si₂N₂O with 1.7 NH₂, 3.4 OH and 3.4 NH per nm²", "note": "This is one patch of 1.2 nm² of one glass, whose sites differ from each other and from other patches'. Its top has tetrahedra that share an edge, which may be unusually reactive.", "slab's_band_edges_from_the_vacuum_eV": {"r²SCAN+rVV10": {"highest_filled": -5.58, "lowest_empty": -1.13}, "HSE06-D3(BJ)": {"highest_filled": -6.24, "lowest_empty": -1.03}}}}, "precursor_on_the_clean_surfaces": {"bare Si": {"cell": "1.18 nm², 72 atoms before the gas, 2×2 k-points and 510 eV", "doubts": ["Some of these results are doubtful; see the notes after them."], "whole_molecule": {"held_by": "1 bond between its Cl and the face's Si", "shortest_distances_Å": {"its Cl to the face's Si": 2.45}, "its_most_stretched_bond": "Sn–Cl, by 6%", "binding_energy_eV": {"r²SCAN+rVV10": -0.48, "rev-vdW-DF2": -0.58, "optB88-vdW": -0.73, "HSE06-D3(BJ)": -0.62, "spread": "0.25 eV (52%)"}, "vibrations": "calculated", "desorption": {"log10_prefactor_per_second_at_400_C": 15.3, "log10_rate_constant_per_second": {"r²SCAN+rVV10": [12.1, 12.8, "at once"], "rev-vdW-DF2": [11.0, 12.0, 12.6], "optB88-vdW": [9.6, 10.9, 11.7], "HSE06-D3(BJ)": [10.6, 11.7, 12.3], "spread": [2.5, 1.9, null]}}}, "fastest_reaction_by_r²SCAN+rVV10_at_400_C": {"equation": "SnCl₄ → SnCl₃* + Cl*", "doubts": ["Some of these results are doubtful; see the notes after them."], "sort": "scission of its Sn–Cl bond", "reaction_energy_eV": {"r²SCAN+rVV10": -3.25, "rev-vdW-DF2": -3.23, "optB88-vdW": -3.43, "HSE06-D3(BJ)": -3.45, "spread": "0.22 eV (7%)"}, "vibrations": "calculated", "notes_on_the_results": {"doubts": ["No barrier was found on the path to its product, so its rate is an upper limit."]}}, "notes_on_the_results": {"doubts": ["The search for poses also met a reacted state (SnCl₄ → SnCl₂* + Cl* + Cl*) at about -5.5 eV in r²SCAN+rVV10, below the bound molecule and every product on the surface that is given. No path to it is given, so the molecule may be held more firmly than these values and rates suggest."]}}, "Si₂N₂O": {"cell": "1.18 nm², 115 atoms before the gas, 1×1 k-points and 540 eV", "whole_molecule": {"held_by": "2 bonds between its Sn and the face's N and 3 hydrogen bonds between its Cl and the face's H", "shortest_distances_Å": {"its Sn to the face's N": 2.3, "its Cl to the face's H": 2.26}, "its_most_stretched_bond": "Sn–Cl, by 6%", "bader_charge_of_the_bound_molecule_e": -0.26, "binding_energy_eV": {"r²SCAN+rVV10": -1.39, "rev-vdW-DF2": -1.11, "optB88-vdW": -1.29, "HSE06-D3(BJ)": -1.36, "ωB97M-V": -1.32, "spread": "0.28 eV (20%)"}, "vibrations": "calculated", "desorption": {"log10_prefactor_per_second_at_400_C": 18.2, "log10_rate_constant_per_second": {"r²SCAN+rVV10": [6.2, 8.9, 10.6], "rev-vdW-DF2": [9.0, 11.0, 12.3], "optB88-vdW": [7.2, 9.7, 11.2], "HSE06-D3(BJ)": [6.5, 9.1, 10.7], "ωB97M-V": [6.9, 9.5, 11.0], "spread": [2.8, 2.1, 1.7]}}}, "fastest_reaction_by_r²SCAN+rVV10_at_400_C": {"equation": "N–H* + SnCl₄ → N–SnCl₃* + HCl (one of its paths)", "doubts": ["Some of these results are doubtful; see the notes after them."], "sort": "exchange of its Cl with the face's N–H", "lengths_at_its_top_Å": {"N–H, parting": 1.39, "Sn–Cl, parting": 2.46, "Sn–N, forming": 2.18}, "barrier_eV": {"r²SCAN+rVV10": 0.88, "rev-vdW-DF2": 0.83, "optB88-vdW": 0.86, "HSE06-D3(BJ)": 0.88, "ωB97M-V": 0.97, "spread": "0.14 eV (16%)"}, "top_eV": {"r²SCAN+rVV10": -0.51, "rev-vdW-DF2": -0.27, "optB88-vdW": -0.43, "HSE06-D3(BJ)": -0.49, "ωB97M-V": -0.34, "spread": "0.24 eV (47%)"}, "reaction_energy_with_the_by_product_in_the_gas_eV": {"r²SCAN+rVV10": 0.09, "rev-vdW-DF2": 0.21, "optB88-vdW": 0.04, "HSE06-D3(BJ)": -0.03, "ωB97M-V": 0.0, "spread": "0.24 eV"}, "vibrations": "calculated", "log10_prefactor_per_second_at_400_C": 13.1, "notes_on_the_results": {"doubts": ["Its saddle is that of one stage of the reaction, and wasn't joined to the reactants and the product, so a higher one may lie on the way."]}}, "other_reactions": [{"equation": "O–H* + SnCl₄ → O–SnCl₃* + HCl", "r²SCAN+rVV10": {"top_eV": -0.42, "reaction_energy_with_the_by_product_in_the_gas_eV": -0.17}}, {"equation": "N–H* + SnCl₄ → N–SnCl₃* + HCl (one of its paths)", "doubts": ["Some of these results are doubtful; see the notes after them."], "r²SCAN+rVV10": {"top_eV": -0.17, "reaction_energy_with_the_by_product_in_the_gas_eV": 0.6, "the_same_with_the_product_settled_to_a_lower_form_which_the_rates_do_not_use_eV": 0.35}, "notes_on_the_results": {"doubts": ["At its path's end the HCl has given its proton to another atom, so its desorption energy includes its forming again.", "Its rate has the by-product leave before the product takes its settled form. If the two go together, the reaction may last more readily than its rate says, by up to 2.3 decades in r²SCAN+rVV10 at 250 °C.", "A path with a saddle 0.34 eV lower was passed over, for its poorer product or its other stages."]}}]}}, "comparison": {"about": "These are calculated steps on ideal slabs, and no forecast of whether or where a film grows, even where the methods agree. A rule that we built on such steps called 22 of 50 published cases of selective deposition rightly (44%), where always saying “no selectivity” gets 25. What follows comes from the same states as the rates above. The precursor's uptake is how often an empty site gains it for at least a second. Where the bound molecule stays that long, every collision is assumed to count, less any that a calculated saddle before that state turns back. Otherwise it's the collisions times the chance of its likeliest reaction that leaves its central atom there. It has a range where a product can fall back or carry that atom off, or where the whole molecule, if it ignored its neighbours, would fill most sites but leaves within a second, as the further step that uses that state up takes a second or no time. Where r²SCAN+rVV10 has a by-product leave within that second, its calculated exit is the further step, and gives no range.", "log10_of_the_precursor's_uptake_on_bare Si_over_that_on_Si₂N₂O": {"r²SCAN+rVV10": [2.0, 2.0, 2.3], "rev-vdW-DF2": [3.3, 3.5, 3.7], "optB88-vdW": [1.7, 2.3, 2.7], "HSE06-D3(BJ)": [1.1, 1.8, 2.4], "spread": [2.2, 1.7, 1.4]}, "at_400_C": "By r²SCAN+rVV10, on bare Si the precursor is taken up by reacting (SnCl₄ → SnCl₃* + Cl*), at about 10^4 s⁻¹. On bare Si DFT didn't search for a barrier on the way to that path's start, so the rate may be too high. On Si₂N₂O the precursor is taken up by reacting (N–H* + SnCl₄ → N–SnCl₃* + HCl (one of its paths)), at about 10^2 s⁻¹. On Si₂N₂O part of that reaction's way has no calculated top, so the rate may be too high. Its calculated uptake is at least tenfold faster on bare Si by all 4 methods. It's over 1 s⁻¹ on both by all 4 methods."}, "run_times": {"about": "Measured hours of all the calculations that this pair draws on, most of which other records share. A card is a GPU.", "programs": ["dft", "dft", "PET-MAD-S 1.6.0", "simple-dftd3 1.7"], "r²SCAN+rVV10": {"core_hours": 141.74}, "rev-vdW-DF2": {"core_hours": 5.96}, "optB88-vdW": {"core_hours": 6.77}, "HSE06-D3(BJ)": {"core_hours": 24.27}, "ωB97M-V": {"core_hours": 49.17, "card_hours": 0.01}, "searches, and other runs": {"core_hours": 63.88, "card_hours": 0.1}}}